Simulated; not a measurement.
{"formula": "MnNi9Si2", "space_group": "P4/mmm", "property": "relaxed structure and formation energy", "method": {"name": "r²SCAN", "program": "dft", "known_error": "On magnetic metals in our tests, it missed measured formation enthalpies by 0.08 eV per atom and volumes by 2% on average. Its competing phases and elements may have used any of our builds. Put on one zero, their energies agreed within 0.13 meV per atom in nine of ten, but about one magnetic run in fifty ended in another state."}, "notes": ["A learned potential took the relaxation's first steps, and DFT finished it. No distortion of lower symmetry was looked for, except any that an order of spins or orbitals brings, so the crystal may be unstable against one.", "The hull is built from a list of measured and predicted phases of these elements, in the same method. Most of those were relaxed by a learned potential and then loosely by DFT, which in a few left the potential's cell as it was.", "In our tests the cohesive energies of 22 transition metals missed by 0.4 eV per atom on average, and a compound carries its elements' errors in proportion.", "The states at the Fermi level are averaged over about 0.1 eV.", "A label such as Ni1 counts that element's sites, in the structure's order.", "The formation energy is relative to antiferromagnetic δ-Mn (lower in r²SCAN than its usual form), ferromagnetic fcc Ni and diamond Si.", "Our list of phases has no other structure of this formula, so none was compared.", "r²SCAN can give a metal moments that are too large, or that the real one lacks, and can choose the wrong order."], "structure": {"cell": {"a": 3.5, "c": 10.458}, "sites": [["Mn", "1a", 0, 0, 0], ["Ni", "1c", 0.5, 0.5, 0], ["Ni", "2e", 0, 0.5, 0.5], ["Ni", "2h", 0.5, 0.5, 0.3373], ["Ni", "4i", 0, 0.5, 0.1729], ["Si", "2g", 0, 0, 0.3334]], "relaxed_in": "r²SCAN", "before_relaxation": {"source": "a calculated one from the Alexandria database", "space_group": "P4/mmm", "cell": {"a": 3.536, "c": 10.512}, "sites": [["Mn", "1a", 0, 0, 0], ["Ni", "1c", 0.5, 0.5, 0], ["Ni", "2e", 0, 0.5, 0.5], ["Ni", "2h", 0.5, 0.5, 0.3364], ["Ni", "4i", 0, 0.5, 0.1721], ["Si", "2g", 0, 0, 0.3335]]}}, "values": {"formation_energy_eV_per_atom": -0.341, "energy_above_hull_meV_per_atom": 17, "cohesive_energy_eV_per_atom": 4.88, "band_gap_eV": 0.0, "states_at_fermi_level_per_eV_per_atom": 0.64, "unenhanced_sommerfeld_coefficient_mJ_per_K2_per_mol_of_atoms": 1.51, "density_g_per_cm3": 8.29, "volume_Å3_per_atom": 10.67, "magnetic_order": "ferromagnetic", "kind_of_order_is_decided_in_this_method": true, "net_moment_μB_per_formula_unit": 6.77, "dimensions_of_bonding": 3, "is_polar": false, "nearest_neighbours_Å": {"Ni–Si": 2.42, "Ni–Ni": 2.44, "Mn–Ni": 2.47}, "neighbours": {"Mn": "12 Ni (4 at 2.47 and 8 at 2.52 Å) [cuboctahedron]", "Ni1": "4 Mn at 2.47 Å and 8 Ni at 2.52 Å [cuboctahedron]", "Ni2": "8 Ni (4 at 2.44 and 4 at 2.47 Å) and 4 Si at 2.47 Å [cuboctahedron]", "Ni3": "8 Ni (4 at 2.44 and 4 at 2.45 Å) and 4 Si at 2.48 Å [cuboctahedron]", "Ni4": "2 Si at 2.42 Å, 8 Ni (2 at 2.45, 4 at 2.47 and 2 at 2.52 Å) and 2 Mn at 2.52 Å [cuboctahedron]", "Si": "12 Ni (4 at 2.42, 4 at 2.47 and 4 at 2.48 Å) [cuboctahedron]"}, "shortest_distances_of_other_pairs_Å": {"Si–Si": 3.49, "Mn–Si": 3.49, "Mn–Mn": 3.5}, "lowest_mixture_of_other_formulas": [{"formula": "Ni3Si", "space_group": "Pm-3m", "share_of_atoms": 0.667, "formation_energy_eV_per_atom": -0.437, "structure_is_from": "the Materials Project"}, {"formula": "MnNi3", "space_group": "Pm-3m", "share_of_atoms": 0.333, "formation_energy_eV_per_atom": -0.203, "structure_is_from": "the Materials Project"}], "energy_above_that_mixture_meV_per_atom": 17}, "notes_on_the_results": {"notes": ["The relaxed crystal is itself among the listed phases, one from Alexandria."]}, "run_times": {"relaxation_and_ground_state": ["The learned potential PET-OMat, first guess at the structure, which DFT may not use (12 atoms): 8 s on 4 vCPUs (AMD EPYC).", "r²SCAN single point, 7 runs (12 atoms, spin-polarised): from 16 s (100 k-points) to 29 s (484 k-points, light settings) on 4 vCPUs (AMD EPYC), summing to 2.6 min.", "r²SCAN single point, 11 runs (spin-polarised): from 14 s (12 atoms, 726 k-points) to 83 s (48 atoms, 128 k-points, light settings) on 16 vCPUs (AMD EPYC), summing to 6.8 min.", "r²SCAN relaxation (12 atoms, 288 k-points, spin-polarised, 5 steps): 14 s on 16 vCPUs (AMD EPYC).", "r²SCAN single point with band energies (12 atoms, 784 k-points, bands at 164 k-points, spin-polarised): 21 s on 16 vCPUs (AMD EPYC).", "Together these used 2.1 vCPU-hours."]}}